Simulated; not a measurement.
{"formula": "La2S3", "space_group": "Pnma", "property": "sound speeds, the Debye temperature, and rough estimates of the thermal conductivity", "method": {"name": "Christoffel's equation for sound, starting from the crystal as relaxed in vdW-DF2", "program": "VASP 6.6.1", "run_in": "vdW-DF2", "by_quantity": ["Debye temperature, longitudinal speed of sound, transverse speed of sound: vdW-DF2, from the elastic constants"], "in_general": "The elastic constants, from strained cells in the ground state's own method, give the speeds and the Debye temperature. Cahill's model gives the conductivity of a glass, and Slack's formula a rough one for the crystal, with no scattering calculated and the anharmonicity guessed from Poisson's ratio. In our test on 51 measured crystals, with r²SCAN's elastic constants, Slack's was typically off by a factor of 2.6, either way. The ground state's own program gives the stresses. Our own scripts fit the elastic constants to them, and apply the published formulas."}, "values": {"longitudinal_sound_speed_of_a_polycrystal_in_km/s": 4.69, "shear_sound_speed_of_a_polycrystal_in_km/s": 2.46, "Debye_mean_of_the_sound_speeds_in_km/s": 2.74, "highest_sound_speed_in_any_direction_in_km/s": 5.16, "lowest_sound_speed_in_any_direction_in_km/s": 2.07, "acoustic_impedance_of_a_polycrystal_in_MRayl": 21.5, "Debye_temperature_from_the_elastic_constants_in_K": 272, "least_lattice_thermal_conductivity_at_300_K_by_Cahill's_model_in_W/(m_K)": 0.56, "lattice_thermal_conductivity_at_300_K_by_Slack's_formula_in_W/(m_K)": 1.9}, "structure": {"cell": {"a": 7.843, "b": 4.24, "c": 16.303}, "sites": [["La", "4c", 0.1469, 0.25, 0.2049], ["La", "4c", 0.2655, 0.25, 0.9565], ["S", "4c", 0.0134, 0.25, 0.3918], ["S", "4c", 0.1476, 0.25, 0.7807], ["S", "4c", 0.3719, 0.25, 0.5672]], "relaxed_in": "vdW-DF2", "starting_structure": "a measured one from the Crystallography Open Database"}, "notes_on_the_results": {"notes": ["Sound, from the elastic constants by VASP's vdW-DF2: in a polycrystal 4.69 km/s lengthwise and 2.46 in shear, from a bulk modulus of 63.8 GPa, a shear modulus of 27.8 GPa and a density of 4.58 g/cm³. Its acoustic impedance is 21.5 MRayl.", "The three waves' speeds in km/s are 4.29, 2.60 and 2.55 along a; 5.16, 2.60 and 2.43 along b; 4.55, 2.55 and 2.43 along c. Over all directions they range from 2.07 to 5.16.", "Debye temperature: 272 K, from a mean speed of 2.74 km/s, which is over the single crystal's directions and weights the slowest waves most.", "Cahill's model gives 0.56 W/(m K) at 300 K for the conductivity that its lattice would have as a glass, which is roughly the least that it could have.", "Slack's formula gives 1.9 W/(m K) at 300 K, for 20 atoms in the primitive cell and a Grüneisen parameter of 1.84, which is only guessed from Poisson's ratio, 0.31. No scattering of phonons was calculated."]}, "run_times": {"this_calculation": ["The learned potential PET-OMat, finite-difference Hessian to precondition DFT's relaxation, 7 runs (20 atoms): 9 to 11 s each on 4 vCPUs (AMD EPYC), summing to 69 s.", "VASP, vdW-DF2 relaxation in a fixed cell for the elastic constants, 7 runs (20 atoms, 36 k-points): from 9.1 min (6 steps) to 18 min (8 steps) on 32 vCPUs, summing to 91 min.", "Together these used 48 vCPU-hours."]}}